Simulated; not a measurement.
{"formula": "Ba3Ga2Sb4", "space_group": "C2/c", "property": "refractive index and optical absorption", "method": {"name": "r²SCAN+rVV10 by independent particles, moved to HSE06's gap, without excitons, local fields, phonons or spin–orbit coupling", "program": "dft", "known_error": "In our tests on 54 crystals with direct gaps over 1.2 eV, it missed the refractive index measured below the gap by 3% on average, while Abbe numbers were about a quarter too high, and absorption near the edge was often only half the measured."}, "notes": ["If p, d or f levels of Sb form a band edge, spin–orbit coupling mixes them, which can brighten a weak or forbidden transition, though not one that parity forbids, and can shrink the spread between polarisations.", "Coordinates of k are in the reciprocal axes of the conventional cell.", "The remaining notes are on the crystal's structure and ground state.", "Without spin–orbit coupling, a narrow gap in r²SCAN+rVV10 of a compound of Sb, Te, Hg or Tl can be too wide as well as too narrow.", "With spin–orbit coupling a gap in r²SCAN+rVV10 is usually too narrow, so it needn't be nearer the real one than the gap without."], "caution": "Some of these results are doubtful; see the notes after them.", "structure": {"cell": {"a": 14.946, "b": 11.566, "c": 7.437, "beta": 90.32}, "sites": [["Ba", "4e", 0, 0.1029, 0.25], ["Ba", "8f", 0.1244, 0.3757, 0.5369], ["Ga", "8f", 0.2038, 0.1178, 0.9278], ["Sb", "8f", 0.1209, 0.321, 0.0238], ["Sb", "8f", 0.1577, 0.0838, 0.5837]], "relaxed_in": "r²SCAN+rVV10", "starting_structure": "a calculated one from the Alexandria database"}, "values": {"refractive_index_at_long_wavelengths": 3.4, "electronic_permittivity": 11.5, "refractive_index_at_589_nm": 4.25, "refractive_index_at_589_nm_by_polarisation": {"at 44° from c": 3.92, "at 44° from a": 4.34, "along b": 4.48}, "birefringence_at_long_wavelengths": 0.251, "birefringence_at_589_nm": 0.562, "abbe_number": null, "onset_of_direct_absorption_at_1_per_μm_eV": 1.32, "onset_above_band_gap_eV": 0.53, "onset_of_direct_absorption_at_10_per_μm_eV": 1.68, "direct_absorption_at_589_nm_per_μm": 27, "efficiency_of_an_ideal_solar_cell_0.5_μm_thick_by_direct_absorption_percent": 18.7}, "ground_state": {"method": "r²SCAN+rVV10", "program": "dft", "energy_above_hull_meV_per_atom": 46, "magnetic_order": "none"}, "notes_on_the_results": {"notes": ["Every transition is moved up by 0.23 eV, which makes the least direct gap 0.90 eV, as in HSE06. The band gap in HSE06 is 0.79 eV, and without phonons nothing is absorbed between the two.", "The transition across r²SCAN+rVV10's least direct gap, at a point near k = (0.25, 0, 0.02), is weak: its Kane energy 2|p|²/m is 0.19 eV, as a mean over polarisations. The first transition at that point whose mean Kane energy is 1 eV or more lies 0.94 eV higher.", "Direct absorption that is under 1 per μm, but can still matter in a thick piece, begins at the least direct gap of 0.90 eV.", "Some polarisation reaches 1 per μm at 1.12 eV, and at 1.39 eV all of them do, a spread of 0.26 eV. The first polarisation lies nearly perpendicular to the ab plane and the last at 16° from a, 70° apart.", "Up to 8 eV, the mean ε₂, smoothed by 0.1 eV, has a peak of 14 at 2.7 eV.", "Light of 589 nm lies above the direct gap, so the index there is the real part of a complex one, which we haven't tested and which can change fast with the wavelength. The mean index doesn't rise from 656 nm to 486, where it is 4.23 and 3.84, so it has no Abbe number.", "Sunlight (AM1.5G) offers 55.2 mA/cm² above the band gap of 0.79 eV, of which a film 500 nm thick on a mirror, with no reflection at its front, absorbs 40.8 by direct transitions. With only the radiative loss of a perfect absorber with that gap, a film's efficiency would be 18.7%.", "Spin–orbit coupling, which is left out, narrows the least direct gap by 0.11 eV, and may move the onsets by as much.", "The onsets share the error of HSE06's gap. In our tests on 27 semiconductors to which it gave under 1 eV, HSE06 missed the measured gap by 0.2 eV on average."]}, "run_times": {"this_property": ["HSE06 single point with band energies (18 atoms, 30 k-points, bands at 7 k-points): 43 s on 32 vCPUs (AMD EPYC).", "r²SCAN+rVV10 single point with independent-particle optics (18 atoms, 54 k-points, 255 bands, k·p interpolation between the k-points): 71 s on 16 vCPUs (AMD EPYC).", "r²SCAN+rVV10 single point with independent-particle optics (18 atoms, 54 k-points, 1 k-point for the optics, 61 empty bands): 36 s on 16 vCPUs (AMD EPYC).", "Together these used 51 vCPU-minutes."]}}